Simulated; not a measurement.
{"material": "RuAl(110) on BaO-ended BaZrO₃(001) (cubic perovskite structure)", "family": "metal films on oxides and halides", "design": {"metal": "RuAl(110)", "substrate": "BaZrO3(001):BaO"}, "interface": "RuAl(110) on BaO-ended BaZrO₃(001) (cubic perovskite structure)", "metal_structure": "caesium chloride", "model": "A clean film on a clean face, at 0 K. It is strained to a common cell with at least six of its atoms to a layer, and never to a smaller one or a multiple of that, even where the two lattices match, so it usually meets the face at many different sites. The work of adhesion is the work to part them, or twice the metal's surface energy if that is less. The contact angle follows from it by the Young–Dupré equation.", "method": "r²SCAN+rVV10 with PAW at 450 eV, in the DFT code. The learned potential PET-MAD searched for the face's reconstruction and the film's placing, and DFT relaxed the lowest that it found, with the ceramic's lower half held and the film's outer layers rigid. There is no dipole correction. Each material's crystal and surface energy, and an insulator's band edges, were calculated once beforehand, and aren't among this design's timed runs.", "check_against_measurements": {"summary": "The work of adhesion was compared with published wetting, mostly read at second hand (Harding 1970, Ogino 1973, Li 1992, Gladkikh 2015, and others). Nearly all is of liquid drops, whose works were divided by 0.78, the median ratio of the liquids' measured tensions to the calculated surface energies. On 46 pairs, changes were 0.73 J/m² off, against 0.84 for predicting none, but changes of substrate alone were no better than predicting none, and Fe, Co and Ni on silica came out about 1 J/m² too low. So the least change is supported only for a change of metal. A single contact angle, fitted to all pairs, does better, at 0.60. Pairs that reacted in the laboratory were left out, though some are allowed here, such as Ti on MgO. The angle was not scored, and the height and the barrier are unchecked. Three pairs that were found later, on Y₂O₃ and BaTiO₃, were missed by 0.4 to 0.6 J/m², and leave those figures nearly as they are. Only 16 of the listed crystals were compared, so the rest are unchecked, as are films of Sb, Bi and compounds.", "properties": {"work of adhesion": {"bar": "missed, with an error in a change of 0.73 J/m² where at most 0.45 was allowed, and 73% of signs right where 80% were needed", "least_change_taken_as_resolved": "0.8 J/m²"}}, "failed": {"a work of adhesion's change between two substrates": "an error in a change of 0.68 J/m², against a bar of 0.45 and 0.60 for predicting no change"}}, "warnings": ["The film is perfectly ordered, and none of its elements is let gather at a face. Its contact angle is only formal."], "work_of_adhesion_J_per_m2": 0.99, "work_to_part_J_per_m2": 0.99, "work_to_part_before_sides_relax_J_per_m2": 1.67, "work_to_part_by_PET_MAD_J_per_m2": 0.75, "given_back_as_sides_relax_J_per_m2": {"film": 0.52, "ceramic": 0.16}, "contact_angle_degrees": 129, "metal_surface_energy_J_per_m2": 2.7, "ceramic_surface_energy_mean_of_both_faces_J_per_m2": 1.36, "first_layer_above_highest_ceramic_atom_angstrom": 2.51, "first_layer_to_nearest_ceramic_atom": {"Al–Ba": {"least_angstrom": 3.47, "mean_angstrom": 3.6, "film_atoms": 7, "film_atoms_near_the_least": 7, "near_means_within_angstrom": 0.35}, "Al–O": {"least_angstrom": 1.85, "mean_angstrom": 2.66, "film_atoms": 7, "film_atoms_near_the_least": 3, "near_means_within_angstrom": 0.35}, "Al–Zr": {"least_angstrom": 4.02, "mean_angstrom": 4.65, "film_atoms": 7, "film_atoms_near_the_least": 3, "near_means_within_angstrom": 0.35}, "Ru–Ba": {"least_angstrom": 3.03, "mean_angstrom": 3.18, "film_atoms": 7, "film_atoms_near_the_least": 6, "near_means_within_angstrom": 0.35}, "Ru–O": {"least_angstrom": 3.55, "mean_angstrom": 3.63, "film_atoms": 7, "film_atoms_near_the_least": 7, "near_means_within_angstrom": 0.35}, "Ru–Zr": {"least_angstrom": 5.29, "mean_angstrom": 5.42, "film_atoms": 7, "film_atoms_near_the_least": 6, "near_means_within_angstrom": 0.35}}, "in_the_top_angstrom_of_a_cell_of_the_bare_face": "1 O and 1 Ba", "area_angstrom2": 87.9, "film_principal_strains": [0.0061, -0.004], "angle_as_laid_between_film_shortest_in_plane_bond_and_face_shortest_repeat_degrees": 35.5, "k_mesh": [6, 1, 1], "electron_barrier_with_HSE06_edges_eV": 1.6, "ceramic_HSE06_gap_on_its_mesh_eV": 4.71, "barrier_range_over_the_middle_atoms_eV": 0.98, "barrier_definition": "The bulk's HSE06 conduction edge, lined up on the electrostatic potential at the slab's middle atoms, less the slab's r²SCAN+rVV10 Fermi level. The range is the span of those atoms' line-ups. That span is between single sites of a thin, relaxed slab, and isn't the mean's error. In 173 test designs the innermost atoms alone moved the mean by at most about 0.25 eV.", "bulk_HSE06_and_r2SCAN_edges_seconds_on_16_CPUs": 10, "crystals": ["RuAl is indexed in Pm-3m, with a = 2.977 Å, as DFT relaxed it. It started from the Crystallography Open Database's entry 1527371, which PET-MAD relaxed first."], "structure_relaxed_by_PET_MAD": {"cell_angstrom": [[4.193, 0.0, 0.0], [0.0, 20.966, 0.0], [0.0, 0.0, 26.254]], "elements": ["Ba", "Ba", "Ba", "Ba", "Ba", "O", "O", "O", "O", "O", "Zr", "Zr", "Zr", "Zr", "Zr", "O", "O", "O", "O", "O", "O", "O", "O", "O", "O", "Ba", "Ba", "Ba", "Ba", "Ba", "O", "O", "O", "O", "O", "Zr", "Zr", "Zr", "Zr", "Zr", "O", "O", "O", "O", "O", "O", "O", "O", "O", "O", "Al", "Al", "Al", "Al", "Al", "Al", "Al", "Ru", "Ru", "Ru", "Ru", "Ru", "Ru", "Ru", "Al", "Al", "Al", "Al", "Al", "Al", "Al", "Ru", "Ru", "Ru", "Ru", "Ru", "Ru", "Ru", "Al", "Al", "Al", "Al", "Al", "Al", "Al", "Ru", "Ru", "Ru", "Ru", "Ru", "Ru", "Ru", "Al", "Al", "Al", "Al", "Al", "Al", "Al", "Ru", "Ru", "Ru", "Ru", "Ru", "Ru", "Ru"], "positions_angstrom": [[4.192, -0.089, 11.586], [4.194, 4.287, 11.587], [4.191, 8.295, 11.591], [4.188, 12.582, 11.486], [4.192, 16.872, 11.59], [2.102, 18.9, 11.642], [2.098, 2.098, 11.841], [2.1, 6.261, 11.642], [2.094, 10.671, 11.827], [2.092, 14.487, 11.828], [2.096, 18.881, 9.64], [2.096, 2.098, 9.655], [2.095, 6.282, 9.64], [2.094, 10.483, 9.636], [2.094, 14.68, 9.636], [0.001, 18.837, 9.566], [0.0, 2.096, 9.675], [0.0, 6.317, 9.567], [-0.001, 10.483, 9.654], [-0.002, 14.676, 9.655], [2.098, 0.018, 9.611], [2.098, 4.176, 9.611], [2.097, 8.427, 9.673], [2.096, 12.58, 9.561], [2.097, 16.734, 9.673], [0.0, 0.0, 7.491], [0.0, 4.193, 7.491], [0.0, 8.387, 7.491], [0.0, 12.58, 7.491], [0.0, 16.773, 7.491], [2.097, 18.87, 7.491], [2.097, 2.097, 7.491], [2.097, 6.29, 7.491], [2.097, 10.483, 7.491], [2.097, 14.676, 7.491], [2.097, 18.87, 5.516], [2.097, 2.097, 5.516], [2.097, 6.29, 5.516], [2.097, 10.483, 5.516], [2.097, 14.677, 5.516], [4.193, 18.87, 5.502], [4.193, 2.097, 5.502], [4.193, 6.29, 5.502], [4.193, 10.483, 5.502], [4.193, 14.676, 5.502], [2.096, -0.0, 5.5], [2.096, 4.193, 5.5], [2.096, 8.386, 5.5], [2.096, 12.58, 5.5], [2.096, 16.773, 5.5], [6.294, 5.073, 14.51], [6.293, 8.078, 14.574], [6.285, 10.865, 13.682], [6.287, 14.289, 13.682], [6.293, 17.072, 14.574], [6.294, 20.077, 14.508], [6.295, 23.061, 13.692], [4.196, 3.57, 14.52], [4.197, 6.58, 14.528], [4.196, 9.587, 14.517], [4.147, 12.574, 14.586], [4.196, 15.562, 14.518], [4.198, 18.57, 14.528], [4.197, 21.581, 14.52], [4.201, 5.078, 16.583], [4.202, 8.084, 16.588], [4.213, 11.046, 16.61], [4.214, 14.104, 16.609], [4.203, 17.066, 16.589], [4.201, 20.073, 16.582], [4.202, 23.058, 16.577], [6.298, 3.55, 16.53], [6.297, 6.579, 16.579], [6.302, 9.634, 16.54], [6.318, 12.574, 16.139], [6.303, 15.516, 16.541], [6.298, 18.571, 16.579], [6.298, 21.599, 16.53], [6.298, 5.086, 18.649], [6.298, 8.081, 18.649], [6.298, 11.076, 18.649], [6.298, 14.071, 18.649], [6.298, 17.066, 18.649], [6.298, 20.062, 18.649], [6.298, 23.057, 18.649], [4.201, 3.588, 18.649], [4.201, 6.583, 18.649], [4.201, 9.578, 18.649], [4.201, 12.574, 18.649], [4.201, 15.569, 18.649], [4.201, 18.564, 18.649], [4.201, 21.559, 18.649], [4.201, 5.086, 20.754], [4.201, 8.081, 20.754], [4.201, 11.076, 20.754], [4.201, 14.071, 20.754], [4.201, 17.066, 20.754], [4.201, 20.062, 20.754], [4.201, 23.057, 20.754], [6.298, 3.588, 20.754], [6.298, 6.583, 20.754], [6.298, 9.578, 20.754], [6.298, 12.574, 20.754], [6.298, 15.569, 20.754], [6.298, 18.564, 20.754], [6.298, 21.559, 20.754]]}, "structure_relaxed_by_DFT": {"cell_angstrom": [[4.193, 0.0, 0.0], [0.0, 20.966, 0.0], [0.0, 0.0, 26.254]], "elements": ["Ba", "Ba", "Ba", "Ba", "Ba", "O", "O", "O", "O", "O", "Zr", "Zr", "Zr", "Zr", "Zr", "O", "O", "O", "O", "O", "O", "O", "O", "O", "O", "Ba", "Ba", "Ba", "Ba", "Ba", "O", "O", "O", "O", "O", "Zr", "Zr", "Zr", "Zr", "Zr", "O", "O", "O", "O", "O", "O", "O", "O", "O", "O", "Al", "Al", "Al", "Al", "Al", "Al", "Al", "Ru", "Ru", "Ru", "Ru", "Ru", "Ru", "Ru", "Al", "Al", "Al", "Al", "Al", "Al", "Al", "Ru", "Ru", "Ru", "Ru", "Ru", "Ru", "Ru", "Al", "Al", "Al", "Al", "Al", "Al", "Al", "Ru", "Ru", "Ru", "Ru", "Ru", "Ru", "Ru", "Al", "Al", "Al", "Al", "Al", "Al", "Al", "Ru", "Ru", "Ru", "Ru", "Ru", "Ru", "Ru"], "positions_angstrom": [[4.197, -0.076, 11.569], [4.197, 4.269, 11.569], [4.192, 8.295, 11.576], [4.168, 12.579, 11.487], [4.192, 16.865, 11.576], [2.097, 18.89, 11.621], [2.104, 2.096, 11.815], [2.097, 6.27, 11.621], [2.065, 10.673, 11.805], [2.065, 14.485, 11.805], [2.096, 18.878, 9.627], [2.099, 2.096, 9.645], [2.096, 6.281, 9.627], [2.087, 10.482, 9.63], [2.087, 14.677, 9.63], [-0.0, 18.842, 9.556], [0.002, 2.096, 9.666], [-0.0, 6.317, 9.556], [-0.01, 10.477, 9.653], [-0.009, 14.683, 9.653], [2.097, 0.018, 9.602], [2.097, 4.175, 9.602], [2.092, 8.424, 9.657], [2.096, 12.58, 9.545], [2.092, 16.735, 9.658], [0.0, 0.0, 7.491], [0.0, 4.193, 7.491], [0.0, 8.387, 7.491], [0.0, 12.58, 7.491], [0.0, 16.773, 7.491], [2.097, 18.87, 7.491], [2.097, 2.097, 7.491], [2.097, 6.29, 7.491], [2.097, 10.483, 7.491], [2.097, 14.676, 7.491], [2.097, 18.87, 5.516], [2.097, 2.097, 5.516], [2.097, 6.29, 5.516], [2.097, 10.483, 5.516], [2.097, 14.677, 5.516], [4.193, 18.87, 5.502], [4.193, 2.097, 5.502], [4.193, 6.29, 5.502], [4.193, 10.483, 5.502], [4.193, 14.676, 5.502], [2.096, -0.0, 5.5], [2.096, 4.193, 5.5], [2.096, 8.386, 5.5], [2.096, 12.58, 5.5], [2.096, 16.773, 5.5], [6.306, 5.087, 14.469], [6.3, 8.07, 14.543], [6.264, 10.868, 13.663], [6.265, 14.288, 13.664], [6.3, 17.085, 14.543], [6.306, 20.068, 14.468], [6.303, 23.062, 13.669], [4.209, 3.528, 14.505], [4.213, 6.577, 14.484], [4.192, 9.609, 14.487], [3.907, 12.578, 14.556], [4.192, 15.546, 14.488], [4.213, 18.578, 14.484], [4.209, 21.627, 14.505], [4.23, 5.096, 16.564], [4.242, 8.077, 16.559], [4.291, 11.048, 16.588], [4.291, 14.107, 16.588], [4.242, 17.078, 16.559], [4.23, 20.059, 16.564], [4.231, 23.061, 16.586], [6.327, 3.56, 16.488], [6.326, 6.58, 16.558], [6.35, 9.629, 16.508], [6.397, 12.577, 16.275], [6.35, 15.526, 16.508], [6.326, 18.575, 16.558], [6.327, 21.595, 16.488], [6.321, 5.09, 18.613], [6.321, 8.085, 18.613], [6.321, 11.08, 18.613], [6.321, 14.075, 18.613], [6.321, 17.07, 18.613], [6.321, 20.066, 18.613], [6.321, 23.061, 18.613], [4.225, 3.592, 18.613], [4.225, 6.587, 18.613], [4.225, 9.582, 18.613], [4.225, 12.578, 18.613], [4.225, 15.573, 18.613], [4.225, 18.568, 18.613], [4.225, 21.563, 18.613], [4.225, 5.09, 20.718], [4.225, 8.085, 20.718], [4.225, 11.08, 20.718], [4.225, 14.075, 20.718], [4.225, 17.07, 20.718], [4.225, 20.066, 20.718], [4.225, 23.061, 20.718], [6.321, 3.592, 20.718], [6.321, 6.587, 20.718], [6.321, 9.582, 20.718], [6.321, 12.578, 20.718], [6.321, 15.573, 20.718], [6.321, 18.568, 20.718], [6.321, 21.563, 20.718]]}, "run_times": ["search of a film's placings with PET-MAD (106 atoms): 81 s on 16 vCPUs (AMD EPYC).", "r²SCAN+rVV10 relaxation of a slab, 5 runs (50 to 106 atoms): 68 to 543 s each on 16 vCPUs (AMD EPYC, Intel Xeon).", "r²SCAN+rVV10 levels of a slab (106 atoms): 40 s on 16 vCPUs (AMD EPYC)."]}